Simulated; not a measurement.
{"formula": "NbRu3", "space_group": "Pm-3m", "property": "core-level shift in X-ray photoemission", "of": {"line": "Nb 3d", "reference": "niobium, in space group 229"}, "method": {"name": "r²SCAN without spin–orbit coupling, with a core electron lifted to the Fermi level on one atom in a supercell of 32 atoms, and the valence electrons relaxed (ΔSCF). Our own script subtracts the reference crystal's result", "program": "VASP 6.6.1", "known_error": "In our tests on 43 lines of metals it missed the measured shifts by 0.3 eV on average, and Pd's and Pt's in intermetallics were about 0.6 too high."}, "notes": ["A positive shift is a higher binding energy than the reference's. The initial-state part is from the level's depth in the ground state, and the screening part is positive where the hole is screened less well than in the reference. Satellites, vibrations and surfaces are left out.", "The level's depth is from the crystal's own cell, and the screening part from two runs of the supercell with the same settings, with the hole and without. There the hole's atom is a species of its own, and the others may have softer PAW files.", "The reference was calculated at its measured structure.", "The remaining notes are on the crystal's structure and ground state.", "A real form can lie above another if it is made at high pressure or temperature. DFT can also misrank two forms, as r²SCAN puts rutile above anatase, and hcp Co above bcc."], "caution": "The crystal's structure or ground state is in some doubt; see the notes after the results.", "values": {"binding_energy_from_the_fermi_level_eV": 203.21, "binding_energy_shift_eV": 0.91, "initial_state_part_eV": 0.75, "screening_part_eV": 0.16, "counted_from": "the Fermi level", "reference_counted_from": "the Fermi level"}, "structure": {"cell": {"a": 3.872}, "sites": [["Nb", "1a", 0, 0, 0], ["Ru", "3c", 0, 0.5, 0.5]], "relaxed_in": "r²SCAN", "starting_structure": "a calculated one from the Materials Project"}, "ground_state": {"method": "r²SCAN", "program": "our DFT code", "energy_above_hull_meV_per_atom": 46, "magnetic_order": "none"}, "notes_on_the_results": {"notes": ["The remaining notes are on the crystal's structure and ground state.", "Another structure of this formula, one from our own calculations in space group C2/m, lies 40 meV per atom below the crystal."]}, "run_times": {"this_property": ["VASP, r²SCAN ground state with its core levels, 2 runs: 19 s (1 atom, 23×23×23 k-mesh) and 34 s (4 atoms, 3,456 k-points) on 16 vCPUs (AMD EPYC).", "VASP, r²SCAN ΔSCF core-level binding energy from a ground state and a core-hole run, 2 runs: 4.2 min (32 atoms, 54 k-points) and 7.2 min (27 atoms, 4×4×4 k-mesh) on 16 vCPUs (AMD EPYC).", "Together these used 3.3 vCPU-hours.", "Its runs, timed or not, include those on its reference."]}}